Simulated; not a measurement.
{"formula": "BaSrRuO4", "space_group": "I4mm", "property": "magnetocrystalline anisotropy and orbital moments", "method": {"name": "r²SCAN with spin–orbit coupling, by second variation with a local stand-in for r²SCAN's exchange–correlation kernel in the spins' response", "program": "dft", "known_error": "On 20 ferromagnetic metals in our tests, given their measured structures and orders, it had the measured easy direction for 15 and the anisotropy constant within a factor of two for 10, but another order can reverse its sign."}, "notes": ["These values belong to the calculated collinear order, which may well not be the real one, and another order would have others.", "The finest k-mesh has 4,096 points, with 67 empty bands and a smearing of 0.1 eV.", "An element's sites are numbered as they come in the structure.", "The remaining notes are on the crystal's structure and ground state.", "Without a U, r²SCAN can turn an insulating oxide or halide with moments into a metal.", "r²SCAN can give a metal moments that are too large, or that the real one lacks, and can choose the wrong order."], "caution": "The crystal's structure or ground state is in some doubt; see the notes after the results.", "values": {"anisotropy_constant_MJ_per_m3": null}, "structure": {"cell": {"a": 3.945, "c": 13.063}, "sites": [["Ba", "2a", 0, 0, 0], ["Sr", "2a", 0, 0, 0.291], ["Ru", "2a", 0, 0, 0.649], ["O", "2a", 0, 0, 0.4887], ["O", "2a", 0, 0, 0.8041], ["O", "4b", 0, 0.5, 0.1534]], "relaxed_in": "r²SCAN", "starting_structure": "a calculated one, made by putting other elements into a structure from the Materials Project or the Crystallography Open Database and relaxing it with the learned potential PET-OMat"}, "ground_state": {"method": "r²SCAN", "program": "dft", "energy_above_hull_meV_per_atom": 19, "magnetic_order": "ferromagnetic", "kind_of_order_is_decided_in_this_method": false}, "notes_on_the_results": {"notes": ["None of the figures below is given as a value, since it is an oxide or a halide that comes out as a metal, which is often false and then spoils the anisotropy.", "Spin–orbit coupling is added to the collinear state by second variation. In r²SCAN the spin moments within atomic spheres are Ru 1.11, O1 0.06, O2 0.03, O3 0.20 μB. The net spin moment gives μ₀M = 0.23 T.", "The easy axis comes out as c. Spins at right angles to it, along a, cost 1.74 meV per magnetic atom more, so K = 2.74 MJ/m³, to within about 0.11 from the k-points and their smearing.", "Orbital moments within atomic spheres, in second variation, with the spins along c and then along a, and positive where parallel to the atom's spin: Ru 0.045 and 0.032; O1 0.004 and 0.003; O2 0.006 and 0.003; O3 0.007 and 0.004 μB.", "The remaining notes are on the crystal's structure and ground state.", "The magnetic order is undecided, since the lowest states are too close to rank with confidence.", "The Ru ions lie on a symmetry axis and, by a rough count from the net moment, may have their d level partly filled, and no run started from a Jahn–Teller distortion that alternates from ion to ion. So r²SCAN could have missed a gap that needs such a distortion, or an order of the orbitals or charges.", "The ground state leaves out spin–orbit coupling, which is strong on Ru, and can change or remove the moments, and with them the order and any gap."]}, "run_times": {"this_property": ["r²SCAN single point with force-theorem magnetic anisotropy (7 atoms, 512 k-points, spin-polarised): 99 s on 4 vCPUs (AMD EPYC).", "r²SCAN single point with force-theorem magnetic anisotropy (7 atoms, 512 k-points, 4,096-point k-mesh for the non-self-consistent bands, spin-polarised): 81 s on 16 vCPUs (AMD EPYC).", "pymatgen, Ewald sums of magnetic dipoles: 1 s on 4 vCPUs (AMD EPYC).", "Together these used 28 vCPU-minutes."]}}